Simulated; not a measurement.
{"formula": "LiNiPO4", "space_group": "Pnma", "property": "relaxed structure and ground state", "method": {"name": "LAK", "program": "VASP 6.6.1", "in_general": "The crystal is relaxed with density functional theory in VASP, a plane-wave PAW code, using LAK, a meta-GGA functional, with spin. DFT starts from a learned potential's guess (PET-MAD or PET-OMat) where that lies near the starting structure, and from the starting structure too where the guess goes far. A few collinear magnetic orders are tried wherever a moment survives, and the relaxation keeps the starting symmetry unless such an order lowers it. All this is at 0 K, for perfectly ordered crystals, without zero-point energy, spin–orbit coupling, a Hubbard U or long-range dispersion forces. VASP gives the energies, forces and stresses, and our own optimiser moves the atoms and the cell, with the stress corrected for the finite cutoff."}, "structure": {"cell": {"a": 10.112, "b": 5.893, "c": 4.688}, "sites": [["Li", "4a", 0, 0, 0], ["Ni", "4c", 0.2246, 0.25, 0.482], ["P", "4c", 0.4067, 0.25, 0.9158], ["O", "4c", 0.0486, 0.25, 0.7037], ["O", "4c", 0.4018, 0.25, 0.2401], ["O", "8d", 0.1642, 0.543, 0.2751]], "relaxed_in": "LAK", "starting_structure": "a measured one from the Crystallography Open Database", "before_relaxation": {"space_group": "Pnma", "cell": {"a": 10.032, "b": 5.854, "c": 4.677}, "sites": [["Li", "4a", 0, 0, 0], ["Ni", "4c", 0.2244, 0.25, 0.4825], ["P", "4c", 0.4057, 0.25, 0.9167], ["O", "4c", 0.0508, 0.25, 0.6978], ["O", "4c", 0.3992, 0.25, 0.2427], ["O", "8d", 0.1668, 0.5439, 0.2783]]}}, "values": {"volume_Å3_per_atom": 9.98, "density_g_per_cm3": 3.82, "formation_energy_eV_per_atom": -2.276, "band_gap_eV": 3.36, "least_direct_gap_eV": 3.43, "magnetic_order": "antiferromagnetic", "net_spin_moment_μB_per_formula_unit": 0.0, "largest_atomic_spin_moment_μB": 1.72}, "measured": ["Measured at an unlisted temperature: a = 10.032 Å, b = 5.854 Å and c = 4.677 Å (Abrahams and Easson, Acta Crystallographica C, 1993; COD 2001689). The relaxed volume is 1.7% larger. In the measured cell, the relaxed fractional coordinates put every atom within 0.04 Å of its measured place."], "notes_on_the_results": {"notes": ["Relaxed LiNiPO₄: space group Pnma, 28 atoms in the primitive cell, 9.98 Å³ per atom, 3.82 g/cm³", "Neighbours: Li has 6 O (2 at 2.08, 2 at 2.12 and 2 at 2.15 Å) [LiO₆ octahedron, angles 72 to 108°]. Ni has 6 O at 2.06 to 2.15 Å [NiO₆ octahedron, angles 69 to 113°]. P has 4 O (1 at 1.52, 1 at 1.54 and 2 at 1.56 Å). O1 has 1 P at 1.54 Å, 1 Ni at 2.06 Å and 2 Li at 2.08 Å. O2 has 1 P at 1.52 Å, 1 Ni at 2.12 Å and 2 Li at 2.15 Å. O3 has 1 P at 1.56 Å, 2 Ni at 2.07 and 2.15 Å and 1 Li at 2.12 Å. The shortest Li–Li distance is 2.95 Å, Li–Ni 3.15 Å and Ni–Ni 3.80 Å.", "Formation energy: −2.276 eV per atom, from bcc Li (space group Im-3m), ferromagnetic fcc Ni (space group Fm-3m), black P (space group Cmce; measured enthalpies usually start from red P or else from white P, which lies higher) and O₂ molecules.", "Magnetism: antiferromagnetic, with no net moment. Spins are opposed in all of the Ni–Ni pairs at 3.80 Å and in none at 4.69 Å. The spins form alternating (010) layers, 2.9 Å apart. The moments within atomic spheres, whose radii are about 0.4 of each atom's shortest bond and so grow with it, are Ni ±1.72, O1 ±0.03, O2 ±0.03 μB.", "This is the lowest state found from 13 collinear starts. On the structure relaxed from parallel spins, rougher runs with fewer k-points give the states these energies in meV per Ni, by the share of Ni–Ni pairs that are opposed: this order (all at 3.80 Å, none at 4.69 Å and all at 5.42 Å), −9.2; half at 3.80 Å, none at 4.69 Å and half at 5.42 Å, −9.0; half at 3.80 Å, all at 4.69 Å and half at 5.42 Å, −6.8; all at 3.80 Å, none at 4.69 Å and none at 5.42 Å, −5.5; parallel, 0. With the full k-points, and relaxed only where that promised a gain, this state lies 9.3 meV per Ni below parallel spins. Relaxing this order promised next to no gain, so its structure is the one to which the parallel start relaxed. The list leaves out further states, from −4.5 up.", "Band gap (LAK): 3.36 eV, indirect, from Γ to the zone-boundary point k = (0, 0.5, 0.5). The least direct gap is 3.43 eV, at the zone-boundary point k = (0, 0.5, 0.5). Here k is in the reciprocal axes of the conventional cell."]}, "run_times": {"this_calculation": ["The learned potential PET-OMat, first guess at the structure, which DFT may not use (28 atoms): 10 s on 4 vCPUs (AMD EPYC).", "VASP, LAK single point, 10 runs (28 atoms, light settings): from 6.4 min (18 k-points) to 16 min (16 k-points, spin-polarised) on 4 vCPUs (AMD EPYC), summing to 2.2 h.", "VASP, LAK single point, 9 runs (spin-polarised): from 9.4 min (56 atoms, 8 k-points, light settings) to 22 min (56 atoms, 12 k-points, light settings) on 16 vCPUs, summing to 2.2 h.", "The learned potential PET-OMat, finite-difference Hessian to precondition DFT's relaxation (28 atoms): 13 s on 4 vCPUs (AMD EPYC).", "VASP, LAK relaxation (28 atoms, 16 k-points, spin-polarised, 6 steps): 32 min on 16 vCPUs (AMD EPYC).", "VASP, LAK single point with band energies (28 atoms, 105 k-points, bands at 92 k-points, spin-polarised): 49 min on 16 vCPUs (AMD EPYC).", "Together these used 65 vCPU-hours."]}}